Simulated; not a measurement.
{"formula": "C18H20N4O8", "space_group": "P-1", "property": "orbital make-up of the electronic states", "method": {"name": "r²SCAN+rVV10, with Löwdin's projections of the states", "program": "our DFT code", "known_error": "In our tests on 61 crystals, our DFT code and VASP agreed within 0.05 eV on a centre and 1 point on a share nine times in ten, but another choice of orbitals often changes a share by 10 to 60% of itself, and typically moves a centre by 0.1 eV, or by 0.3 for an early metal's d and 0.7 for a metal's p."}, "notes": ["Our DFT code projects the states on free atoms' orbitals, made orthogonal by Löwdin's method, and our own script averages over energy, so counts and shares are approximate.", "A shell's centre is the mean energy of the middle 80% of its filled states, over all its element's atoms, and its marks are the means around their 10% and 90% points. Its count includes its share of the bonds, so a formally empty shell has one too.", "What a shell has below the lowest energy that is counted, as in the 2s bands of N, O and F, is left out, so its count can be short.", "Energies are from the valence-band top, and states are counted down to −12 eV. A shell may have gaps between its marks, so its centre is a mean and needn't be a level. Weight in a distant band can pull a mark far out, and the centre too.", "The shares of the highest filled and the lowest empty state are means over any states that are degenerate with them. Those within 0.3 eV can differ, since a flatter band nearby can outweigh that state.", "The rest of the states lies in shells that aren't named, such as most elements' outer s, or in no orbital, as between the atoms.", "The remaining notes are on the crystal's structure and ground state.", "In a crystal of molecules, the gap in r²SCAN+rVV10 was typically 35 to 45% narrower than by G₀W₀ in our tests."], "caution": "The crystal's structure or ground state is in some doubt; see the notes after the results.", "structure": {"cell": {"a": 6.817, "b": 7.168, "c": 9.855, "alpha": 92.35, "beta": 92.33, "gamma": 112.33}, "sites": [["C", "2i", -0.0239, 0.2596, 0.0071], ["C", "2i", 0.0683, 0.1153, 0.7601], ["C", "2i", 0.1354, 0.8893, 0.221], ["C", "2i", 0.1149, 0.6307, 0.6092], ["C", "2i", 0.1794, 0.8153, 0.0977], ["C", "2i", 0.203, 0.5006, 0.5275], ["C", "2i", 0.1771, 0.2619, 0.9858], ["C", "2i", 0.2268, 0.1926, 0.8633], ["C", "2i", 0.3084, 0.9608, 0.3315], ["H", "2i", -0.0574, 0.3136, 0.1039], ["H", "2i", 0.0334, 0.5485, 0.6953], ["H", "2i", 0.1058, 0.0622, 0.6638], ["H", "2i", 0.1889, 0.1561, 0.4231], ["H", "2i", 0.2414, 0.7729, 0.6465], ["H", "2i", 0.3368, 0.8185, 0.0836], ["H", "2i", 0.2899, 0.5816, 0.443], ["H", "2i", 0.3087, 0.4556, 0.5929], ["H", "2i", 0.385, 0.1995, 0.8467], ["H", "2i", 0.402, 0.122, 0.5115], ["O", "2i", 0.0332, 0.3193, 0.4739], ["O", "2i", 0.2993, 0.4144, 0.2004], ["O", "2i", 0.4505, 0.8919, 0.3317], ["O", "2i", 0.4899, 0.6822, 0.9159], ["N", "2i", 0.3016, 0.0954, 0.4265], ["N", "2i", 0.3401, 0.3372, 0.0977]], "relaxed_in": "r²SCAN+rVV10", "starting_structure": "a measured one from the Crystallography Open Database"}, "values": {"filled_shells": {"C 2p": {"electrons_per_atom": 2.7, "centre_eV": -4.91, "lower_mark_eV": -9.3, "upper_mark_eV": -1.3}, "H 1s": {"electrons_per_atom": 0.7, "centre_eV": -5.77, "lower_mark_eV": -9.8, "upper_mark_eV": -2.5}, "O 2p": {"electrons_per_atom": 4.5, "centre_eV": -3.41, "lower_mark_eV": -8.2, "upper_mark_eV": -0.7}, "N 2p": {"electrons_per_atom": 3.0, "centre_eV": -6.19, "lower_mark_eV": -9.1, "upper_mark_eV": -0.9}}, "shares_within_0.3_eV_of_the_valence_band_top_percent": {"O 2p": 64, "C 2p": 21, "H 1s": 11, "N 2p": 1, "the rest": 3}, "shares_within_0.3_eV_of_the_conduction_band_bottom_percent": {"O 2p": 41, "C 2p": 32, "N 2p": 24, "the rest": 3}, "shares_of_the_highest_filled_state_percent": {"O 2p": 64, "C 2p": 22, "H 1s": 10, "N 2p": 2, "the rest": 3}, "shares_of_the_lowest_empty_state_percent": {"O 2p": 41, "C 2p": 33, "N 2p": 23, "the rest": 3}}, "ground_state": {"method": "r²SCAN+rVV10", "program": "our DFT code", "energy_above_hull_meV_per_atom": 334, "magnetic_order": "none"}, "notes_on_the_results": {"notes": ["The remaining notes are on the crystal's structure and ground state.", "The crystal's relaxation moved far from the starting structure.", "Its volume ends 6% smaller than in the measured structure from which it began. The calculation leaves out thermal and zero-point expansion."]}, "run_times": {"this_property": ["Our DFT code, r²SCAN+rVV10 single point with density of states (50 atoms, 48 k-points, 486-point k-mesh for the density of states): 1.7 min on 16 vCPUs (AMD EPYC)."]}}